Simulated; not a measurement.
{"formula": "Cu2B2SeS3", "space_group": "C2", "property": "relaxed structure and formation energy", "method": {"name": "r²SCAN", "program": "dft", "known_error": "On compounds other than oxides and halides in our tests, it missed measured formation enthalpies by 0.06 eV per atom and volumes by 1.6% on average. Its competing phases and elements may have used any of our builds. Put on one zero, their energies agreed within 0.13 meV per atom in nine of ten, but about one magnetic run in fifty ended in another state."}, "notes": ["A learned potential took the relaxation's first steps, and DFT finished it. No distortion of lower symmetry was looked for, except any that an order of spins or orbitals brings, so the crystal may be unstable against one.", "The hull is built from a list of measured and predicted phases of these elements, in the same method. Most of those were relaxed by a learned potential and then loosely by DFT, which in a few left the potential's cell as it was.", "In our tests the cohesive energies of 22 transition metals missed by 0.4 eV per atom on average, and a compound carries its elements' errors in proportion.", "A label such as S1 counts that element's sites, in the structure's order.", "Our list of phases has no other structure of this formula, so none was compared.", "r²SCAN puts Cu's and Ag's filled d levels too high, so such a compound's gap is typically 0.6 to 1.1 eV too narrow, and can close."], "values": {"formation_energy_eV_per_atom": -0.373, "energy_above_hull_meV_per_atom": 21, "cohesive_energy_eV_per_atom": 4.32, "band_gap_eV": 1.8, "gap_is_direct": true, "least_direct_gap_eV": 1.8, "density_g_per_cm3": 4.57, "volume_Å3_per_atom": 14.72, "magnetic_order": "none", "dimensions_of_bonding": 3, "is_polar": true, "nearest_neighbours_Å": {"B–S": 1.95, "B–Se": 2.08, "Cu–S": 2.25}, "neighbours": {"Cu": "3 S (1 at 2.25, 1 at 2.27 and 1 at 2.28 Å) and 1 Se at 2.38 Å [CuS₃Se tetrahedron, angles 100 to 124°]", "B": "3 S at 1.95 Å and 1 Se at 2.08 Å", "Se": "2 B at 2.08 Å (119° apart) and 2 Cu at 2.38 Å", "S1": "2 B at 1.95 Å (120° apart) and 2 Cu at 2.25 Å", "S2": "2 B at 1.95 Å (119° apart) and 2 Cu at 2.27 and 2.28 Å"}, "shortest_distances_of_other_pairs_Å": {"Cu–Cu": 3.3}, "lowest_mixture_of_other_formulas": [{"formula": "CuBS2", "space_group": "I-42d", "share_of_atoms": 0.625, "formation_energy_eV_per_atom": -0.446, "structure_is_from": "the Materials Project"}, {"formula": "Cu3BSe4", "space_group": "I-42m", "share_of_atoms": 0.25, "formation_energy_eV_per_atom": -0.224, "structure_is_from": "Alexandria"}, {"formula": "BS", "space_group": "C2/m", "share_of_atoms": 0.125, "formation_energy_eV_per_atom": -0.479, "structure_is_from": "our own calculations"}], "energy_above_that_mixture_meV_per_atom": 21}, "structure": {"cell": {"a": 10.436, "b": 5.014, "c": 5.116, "beta": 118.37}, "sites": [["Cu", "4c", 0.1335, 0, 0.8728], ["B", "4c", 0.1283, 0.5226, 0.3879], ["Se", "2a", 0, 0.3104, 0], ["S", "2b", 0, 0.7168, 0.5], ["S", "4c", 0.2499, 0.7674, 0.3059]], "relaxed_in": "r²SCAN", "before_relaxation": {"source": "a calculated one from the Open Quantum Materials Database", "space_group": "C2", "cell": {"a": 10.474, "b": 5.048, "c": 5.154, "beta": 118.39}, "sites": [["Cu", "4c", 0.1335, 0, 0.8725], ["B", "4c", 0.1288, 0.5245, 0.3887], ["Se", "2a", 0, 0.3131, 0], ["S", "2b", 0, 0.716, 0.5], ["S", "4c", 0.2499, 0.769, 0.308]]}}, "notes_on_the_results": {"notes": ["Through its 1 Se and 3 S, Cu shares corners with 4 Cu (Cu–S/Se–Cu 93 to 102°) and 8 B. Through its 1 Se and 3 S, B shares corners with 8 Cu and 4 B (B–S/Se–B 119 to 120°).", "The formation energy is relative to fcc Cu, α-rhombohedral B, trigonal Se and orthorhombic S₈.", "No moments survive from a start with parallel spins.", "The band gap is direct, at Γ."]}, "run_times": {"relaxation_and_ground_state": ["The learned potential PET-MAD, first guess at the structure, which DFT may not use (8 atoms): 10 s on 4 vCPUs (Intel Xeon).", "r²SCAN single point, 2 runs (8 atoms): 8 s (75 k-points, spin-polarised) and 13 s (320 k-points) on 4 vCPUs (AMD EPYC).", "r²SCAN relaxation (8 atoms, 75 k-points, 5 steps): 15 s on 4 vCPUs (Intel Xeon).", "r²SCAN single point with band energies, 2 runs (8 atoms, 75 k-points): 5 s (bands at 5 k-points) and 13 s (bands at 141 k-points) on 4 vCPUs (AMD EPYC).", "Together these used 4.3 vCPU-minutes."]}}